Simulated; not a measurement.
{"what": "The passage of one Ag atom through monolayer 1T-HfSe₂ with no defect.", "series": ["Metals through monolayer 1T-HfSe₂ with no defect (the metal changes)", "Ag through openings in monolayer 1T-HfSe₂ (the opening changes)", "Ag through sheets with no defect (the sheet changes)"], "method": "Plane-wave PAW DFT in our DFT code, with a smooth cutoff about 450 eV, Gaussian smearing of 0.01 eV, a dipole correction and a search for lower electronic states at each minimum and top. Structures, and every value that names no other method, are from r²SCAN+rVV10 on Γ alone, at its own lattice constant. The values of HSE06+rVV10, rev-vdW-DF2, RPBE are single points at those structures, and not their own minima or saddles. HSE06's rVV10 has our DFT code's own fitted damping. RPBE has no dispersion. Each value under energies includes the change that r²SCAN+rVV10 gave on a Γ-centred 3×3 k-mesh. The periodic cell is neutral, with one guest, and the sheet free-standing, with no substrate, metal film or field. Energies are static, with no zero-point or thermal terms, and with collinear spin and no spin–orbit coupling.", "search": "The learned potential PET-MAD-S 1.6 proposed the structures: it dropped the atom on up to ten spots of each face (or of one, where they're alike) and put it at 16 random places in the sheet, all within 2.5 Å of the cell's middle, and relaxed 9 ways through, of which 1 had its minima relaxed in DFT. The minima and tops given here were then relaxed in r²SCAN+rVV10, with every atom free and the cell fixed, the tops by a climbing elastic band. The atom was also dropped on any of the usual sites that those lacked in r²SCAN+rVV10 itself. The path is the lowest over all those hops, which may be joined through copies by symmetry. Hops that looked far lower than the highest weren't climbed. No path was tried on which the atom stays behind in place of one of the sheet's, so a lower route may exist. The landings and the path were chosen on the coarser k-mesh. In choosing the deepest minimum, one more within 0.15 eV of the lowest was also compared on the finer one.", "lab_check": "The barriers are unchecked, as we found no measured one for a metal's passage through a known opening. Against related measurements, mostly on supported sheets or bulk crystals, r²SCAN+rVV10 missed two of our marks. Taking a top under the free atom's energy plus 0.3 eV as passable, it gave 4 of 5 reported outcomes (3 of them inferred with DFT's help), but not the only one that was blocked, Au at bilayer silica. For K on graphene it gave a binding 46% (0.46 eV) stronger, and a height just over 7% lower, than those on graphite, against marks of 25% and 7%. It met our marks on 6 bond lengths in graphene's holes (1.2% off on average; 4 are EXAFS fits of N-doped carbon powders) and on adatoms' sites and magnetism (5 of 6 right, but not Co's site).", "known_errors": "The search can miss a lower path or minimum. A second one, with other random starts and twice the effort, moved 5 of 58 random cases' barriers by over 0.1 eV: one down by 0.4 eV (53%), and four up by 8 to 14%. Another learned potential led DFT to a barrier over 0.1 eV lower in 2 of 27 (by 4 to 5%), and to such a deeper minimum in 1 of 28 (by 7% of its binding). Cells about twice as large moved 10 barriers by 0.05 eV on average (1.5% of their mean, but 45% of the smallest), and their binding energies by up to 7%, though the cases that depend most on the k-mesh weren't among them. In 4 cases VASP, on the same structures, differed by up to 0.02 eV in the barrier (at most 8%) and up to 0.13 eV in the binding energy (29% of that one).", "definitions": "A minimum counts if the guest has pulled none of the sheet's atoms from its place, or else only where no other was found. A landing is the lowest such one that an atom dropped from that side relaxed into, which can lie within the sheet, or at which the proposed paths stopped at over 2.1 Å from the middle on that side, if the way from there has the same top. A barrier is the path's top over that landing, so it leaves out the energy to get away again afterwards. The binding energy is the free atom's and the empty sheet's, less that of the deepest minimum that counts, which needn't lie on the path. A height is over the sheet's middle plane, as that lies about the atom. The solid metal is fcc Ag.", "doubts": ["Some of these results are doubtful; see the notes after them."], "empty_sheet": {"cell": "Hf16Se32", "unstrained_lattice_constant_A": 3.755, "faces_are_alike": true, "widest_straight_channel_radius_to_the_nuclei_A": 1.24, "cell_moment_muB": {"r²SCAN+rVV10": 0.0, "HSE06+rVV10": 0.0, "rev-vdW-DF2": 0.0, "RPBE": 0.0}, "highest_filled_and_lowest_empty_level_from_the_upper_vacuum_eV": {"r²SCAN+rVV10": [-5.88, -4.96], "HSE06+rVV10": [-6.13, -4.84]}}, "free_atom_moment_muB": {"r²SCAN+rVV10": 1.0, "HSE06+rVV10": 1.0, "rev-vdW-DF2": 1.0, "RPBE": 1.0}, "energies": {"barrier_from_above_eV": {"r²SCAN+rVV10": 2.53, "HSE06+rVV10": 2.68, "rev-vdW-DF2": 2.14, "RPBE": 2.41}, "binding_energy_eV": {"r²SCAN+rVV10": 1.5, "HSE06+rVV10": 1.42, "rev-vdW-DF2": 1.32, "RPBE": 0.74}, "top_over_the_free_atom_eV": {"r²SCAN+rVV10": 1.03, "HSE06+rVV10": 1.25, "rev-vdW-DF2": 0.83, "RPBE": 1.66}, "deepest_minimum_over_the_solid_metal_eV": {"r²SCAN+rVV10": 1.67}, "top_over_the_solid_metal_eV": {"r²SCAN+rVV10": 4.2}}, "agreement": {"barrier_from_above": "The 4 functionals span 0.54 eV (21% of r²SCAN+rVV10's value), and agree on the sign.", "binding_energy": "The 4 functionals span 0.76 eV (51% of r²SCAN+rVV10's value), and agree on the sign.", "top_over_the_free_atom": "The 4 functionals span 0.83 eV (81% of r²SCAN+rVV10's value), and agree on the sign."}, "rates": {"about": "log₁₀ of the passages a second of an atom at the upper landing, by Arrhenius's law with an assumed, and not calculated, attempt frequency of 10¹³ per second. It leaves out getting away on the far side, and the atom's leaving by easier ways.", "at_100_C": {"r²SCAN+rVV10": -21.2, "HSE06+rVV10": -23.2, "rev-vdW-DF2": -15.9, "RPBE": -19.5, "spread_in_decades": 7.3}, "at_400_C": {"r²SCAN+rVV10": -5.9, "HSE06+rVV10": -7.1, "rev-vdW-DF2": -3.0, "RPBE": -5.0, "spread_in_decades": 4.0}}, "landing_from_above": {"height_A": 2.99, "nearest_neighbours_A": {"Se": [2.64, 2.64, 2.64], "Hf": [3.02]}, "guest_hirshfeld_moment_muB": 0.01, "guest_bader_charge_e": 0.43, "largest_move_of_a_sheet_atom_A": 0.08, "cell_moment_muB": {"r²SCAN+rVV10": 1.0, "HSE06+rVV10": 1.0, "rev-vdW-DF2": 1.0, "RPBE": 1.0}, "about_the_moments": "On the finer k-mesh r²SCAN+rVV10 gives the cell 0.72 μB, so these moments, and the splitting of any levels, come partly from the coarser one.", "highest_filled_and_lowest_empty_level_from_the_upper_vacuum_eV": {"r²SCAN+rVV10": [-4.67, -4.59], "HSE06+rVV10": [-4.71, -4.46]}}, "top_of_the_path": {"height_A": -0.1, "nearest_neighbours_A": {"Se": [2.5, 2.6], "Hf": [2.63, 2.68, 3.0]}, "guest_hirshfeld_moment_muB": 0.0, "guest_bader_charge_e": 0.06, "sheet_bonds_opened": ["Hf–Se from 2.67 to 4.68 Å", "Hf–Se from 2.67 to 4.14 Å"], "largest_move_of_a_sheet_atom_A": 1.13, "cell_moment_muB": {"r²SCAN+rVV10": 1.0, "HSE06+rVV10": 1.0, "rev-vdW-DF2": 1.0, "RPBE": 1.0}, "about_the_moments": "On the finer k-mesh r²SCAN+rVV10 gives the cell 0.33 μB, so these moments, and the splitting of any levels, come partly from the coarser one.", "highest_filled_and_lowest_empty_level_from_the_upper_vacuum_eV": {"r²SCAN+rVV10": [-5.03, -4.9], "HSE06+rVV10": [-5.09, -4.77]}, "energy_of_bending_the_sheet_alone_eV": 2.78}, "path": {"about": "From above to below, in r²SCAN+rVV10, without the finer mesh. Energies count from the landing from above, and the images' include the smearing's entropy.", "steps": [{"minimum_eV": 0.0, "height_A": 2.99, "nearest_neighbours_A": {"Se": [2.64, 2.64, 2.64], "Hf": [3.02]}}, {"hop": "not climbed, as it looked far lower than the highest"}, {"minimum_eV": 0.08, "height_A": 2.72, "nearest_neighbours_A": {"Se": [2.58, 2.58, 2.58]}}, {"hop": "climbed", "top_eV": 2.04, "images_height_A": [2.72, 2.21, 1.67, 0.84, -0.1, -0.99, -1.75, -2.23, -2.74], "images_eV": [0.08, 0.37, 0.82, 1.58, 2.04, 1.48, 0.76, 0.36, 0.08], "images_cell_moment_muB": [1.0, 1.0, 1.0, 1.0, 1.0, 1.0, 1.0, 1.0, 1.0]}, {"minimum_eV": 0.08, "height_A": -2.74, "nearest_neighbours_A": {"Se": [2.58, 2.59, 2.59]}}, {"hop": "not climbed, as it looked far lower than the highest"}, {"minimum_eV": 0.0, "height_A": -2.99, "nearest_neighbours_A": {"Se": [2.64, 2.64, 2.64], "Hf": [3.02]}}]}, "structures": {"about": "Cartesian positions in Å, from r²SCAN+rVV10, of the guest and of 24 of the sheet's atoms about its way.", "cell": [[15.019, 0.0, 0.0], [-7.51, 13.007, 0.0], [0.0, 0.0, 17.0]], "empty": ["Hf -0.94 1.63 0.00", "Se 0.94 0.54 1.56", "Se -0.94 -0.54 -1.55", "Hf -2.82 4.88 0.00", "Se -0.94 3.79 1.56", "Se -2.82 2.71 -1.56", "Hf 0.94 -1.63 0.00", "Se 2.82 -2.71 1.55", "Se 0.94 -3.79 -1.56", "Hf 2.81 1.63 0.00", "Se 4.69 0.54 1.56", "Se 2.82 -0.54 -1.56", "Hf 0.94 4.88 0.00", "Se 2.82 3.79 1.55", "Se 0.94 2.71 -1.56", "Se -4.69 -2.71 1.56", "Hf -4.69 1.62 0.00", "Se -2.82 0.54 1.56", "Se -4.69 -0.54 -1.56", "Se -4.69 3.79 1.56", "Hf -0.94 -4.88 0.00", "Hf -2.82 -1.62 0.00", "Se -0.94 -2.71 1.56", "Se -2.82 -3.79 -1.55"], "landing_from_above": ["Ag -0.93 1.63 2.96", "Hf -0.94 1.62 -0.06", "Se 1.00 0.51 1.56", "Se -0.94 -0.54 -1.55", "Hf -2.86 4.91 -0.02", "Se -0.94 3.87 1.56", "Se -2.81 2.71 -1.55", "Hf 0.94 -1.68 -0.02", "Se 2.82 -2.71 1.55", "Se 0.93 -3.82 -1.55", "Hf 2.86 1.65 -0.02", "Se 4.70 0.54 1.55", "Se 2.79 -0.53 -1.57", "Hf 0.98 4.90 -0.02", "Se 2.80 3.78 1.58", "Se 0.93 2.71 -1.55", "Se -4.70 -2.71 1.55", "Hf -4.74 1.65 -0.02", "Se -2.88 0.51 1.56", "Se -4.67 -0.53 -1.57", "Se -4.68 3.79 1.58", "Hf -0.94 -4.89 0.04", "Hf -2.82 -1.68 -0.02", "Se -0.94 -2.69 1.58", "Se -2.81 -3.82 -1.55"], "top_of_the_path": ["Ag -1.57 0.02 -0.15", "Hf -0.85 2.31 0.90", "Se 0.86 0.36 1.48", "Se -0.94 -1.12 -2.28", "Hf -2.87 5.10 0.24", "Se -0.89 4.41 2.16", "Se -2.58 2.77 -1.07", "Hf 0.84 -1.75 -0.45", "Se 2.68 -2.67 1.37", "Se 1.00 -4.02 -1.80", "Hf 2.78 1.61 0.08", "Se 4.67 0.49 1.57", "Se 2.80 -0.41 -1.65", "Hf 1.02 5.04 0.19", "Se 2.85 3.78 1.69", "Se 0.76 2.79 -1.17", "Se -4.52 -2.73 1.24", "Hf -4.55 1.64 0.31", "Se -2.75 0.83 2.01", "Se -4.67 -0.36 -1.57", "Se -4.74 3.90 1.77", "Hf -0.90 -5.09 -0.19", "Hf -2.94 -2.19 -0.81", "Se -1.12 -2.72 1.07", "Se -2.89 -4.34 -2.02"]}, "notes_on_the_results": {"doubts": ["The finer k-mesh moved r²SCAN+rVV10's barrier from 2.04 to 2.53 eV, so it probably depends on the cell's size too. On that mesh the guest leaves a band partly filled, which at this coverage costs an energy that a lone atom wouldn't pay."]}, "run_times": ["relaxation with r²SCAN+rVV10 in our DFT code (3 atoms): 8 s on 8 vCPUs (AMD EPYC).", "starting structures, relaxed by the learned potential PET-MAD-S 1.6 (48 atoms): 27 s on 4 vCPUs (AMD EPYC).", "r²SCAN+rVV10 relaxations in our DFT code, with searches for lower electronic states, 7 runs (48 to 49 atoms): 54 to 199 s each on 16 vCPUs (AMD EPYC).", "a search for resting places and paths, by the learned potential PET-MAD-S 1.6 (49 atoms): 500 s on 8 vCPUs (AMD EPYC).", "r²SCAN+rVV10 climbing elastic band in our DFT code, with a search for lower electronic states at its top (49 atoms): 689 s on 16 vCPUs (AMD EPYC).", "single points in our DFT code, with searches for lower electronic states, by r²SCAN+rVV10, rev-vdW-DF2, RPBE, 5 runs (1 to 49 atoms): 30 to 1,072 s each on 16 vCPUs (AMD EPYC, Intel Xeon 6975P-C).", "HSE06+rVV10 single point in our DFT code, started from r²SCAN+rVV10's, with searches for lower electronic states, 3 runs (48 to 49 atoms): 27 to 35 s each on one H200.", "single points in our DFT code, with searches for lower electronic states, by r²SCAN+rVV10 (48 atoms): 66 s on 16 vCPUs (AMD EPYC).", "HSE06+rVV10 single point in our DFT code, started from r²SCAN+rVV10's, with searches for lower electronic states (1 atoms): 14 s on one H100.", "r²SCAN+rVV10 relaxation of the solid metal in our DFT code (1 atoms): 7 s on 8 vCPUs (AMD EPYC)."]}